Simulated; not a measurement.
{"formula": "V4GaC3", "space_group": "P6_3/mmc", "property": "surface energy and work function", "of": {"face": "(0 0 0 1)", "terminations": ["V, with C at 1.05 Å beneath it as cut", "Ga, with V at 2.12 Å beneath it as cut"]}, "method": {"name": "r²SCAN on a slab", "program": "dft", "known_error": "In our r²SCAN tests, work functions were 0.2 eV too low on average and up to 0.7 (37 faces of 16 crystals), and five elements' mean surface energies within 21% of measurement; compounds' are untested."}, "notes": ["The surface stress is rough: in our test on one face of a metal, it went from 0.8 to 1.9 N/m with the mesh and the thickness.", "The cut breaks 40.7 V–Ga (2.70 Å) bonds per nm², for the two new faces together.", "The slab's two sides differ, so its energy and stress are their means, and any pair of numbers is in the order of the terminations.", "The slab is bare and stoichiometric. A learned potential (PET-OMat) chose its cut and starting positions, from which r²SCAN relaxed it, with its middle held. A reconstruction may have been missed, and no other thickness was tried."], "structure": {"cell": {"a": 2.916, "c": 22.451}, "sites": [["V", "4e", 0, 0, 0.1557], ["V", "4f", "1/3", "2/3", 0.0549], ["Ga", "2c", "1/3", "2/3", 0.25], ["C", "2a", 0, 0, 0], ["C", "4f", "1/3", "2/3", 0.6088]], "relaxed_in": "r²SCAN", "starting_structure": "a calculated one, made by putting other elements into a structure from the Materials Project or the Crystallography Open Database and relaxing it with the learned potential PET-OMat", "slab": {"atoms": 16, "thickness_A": 22.5, "surface_cell": {"a": 2.92, "b": 2.92, "gamma": 120.0}}}, "values": {"mean_surface_energy_J_per_m2": 2.47, "work_function_eV": [4.59, 4.35], "mean_tensile_surface_stress_averaged_over_directions_N_per_m": 1.6, "outer_atoms_move_out_from_slab_middle_A": [{"V": -0.03}, {"Ga": 0.03}]}, "ground_state": {"method": "r²SCAN", "program": "dft", "energy_above_hull_meV_per_atom": 0, "magnetic_order": "none"}, "run_times": {"this_property": ["The learned potential PET-OMat, first guess at the structure, which DFT may not use (16 atoms): 8 s on 4 vCPUs (Intel Xeon).", "The learned potential PET-OMat, screening and relaxations of candidate slabs, 4 runs: from 35 s (at most 112 atoms, 1 face) to 2.3 min (at most 200 atoms, 8 faces) on 16 vCPUs (AMD EPYC), summing to 5.4 min.", "r²SCAN relaxation in a fixed cell (80 atoms, 26 k-points, cell with vacuum, 5 steps): 6 s on one H100 GPU.", "r²SCAN relaxation in a fixed cell (16 atoms, 169 k-points, cell with vacuum, 4 steps): 21 s on 4 vCPUs (AMD EPYC 9R45).", "r²SCAN relaxation in a fixed cell (80 atoms, 26 k-points, cell with vacuum, 5 steps): 2.5 min on 16 vCPUs (AMD EPYC).", "r²SCAN single point (80 atoms, 57 k-points, cell with vacuum): 79 s on 16 vCPUs (AMD EPYC).", "r²SCAN single point, 4 runs (16 atoms): from 22 s (361 k-points, cell with vacuum) to 2.2 min (1,482 k-points) on 4 vCPUs, summing to 4.8 min.", "r²SCAN single point (80 atoms, 57 k-points, cell with vacuum): 10 s on one H100 GPU.", "Together these used 2.8 vCPU-hours and 16 s of an H100.", "These runs were for 3 cuts of its faces together."]}}